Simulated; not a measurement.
{"material": "amorphous Sm₀.₉Ta₀.₁O₁.₆ on GaN", "family": "amorphous insulators on GaN and silicon carbide", "design": {"channel": "GaN", "host": "Sm", "guest": "Ta", "share": 0.1, "nitrogen": 0}, "what": "one periodic stack of amorphous Sm₀.₉Ta₀.₁O₁.₆ and GaN(0001), with two interfaces", "formula": "Ga120Sm36Ta4H18N120O73", "method": "Quenched from the melt with the learned potential PET-MAD, and partly relaxed in r²SCAN (our DFT code) with the channel's inner planes held. The barriers use this stack's line-up, HSE06 edges for the channel, and dielectric-dependent PBE0 edges for the vibrating glass. The channel is two mirrored halves, whose backs are capped with hydrogen and face each other across a gap.", "check_against_measurements": {"summary": "Barriers for holes were compared with 18 photoemission values from three groups, mostly of simple oxides on GaN. A change of insulator within one group's values was 0.63 eV off, against 1.03 eV for predicting no change, but among the metal oxides alone it was hardly better than predicting no change. Barriers for electrons failed the same check (1.6 eV off, no better than no change), and oxynitrides, the interface's own dipole and the other properties are unchecked.", "properties": {"barrier for holes": {"bar": "missed, with an error in a change of 0.63 eV, where 0.5 was allowed and predicting no change gives 1.03", "least_change_taken_as_resolved": "0.65 eV"}}, "failed": {"barrier for electrons": "an error in a change of 1.63 eV, against a bar of 0.50 and 1.60 for predicting no change"}}, "known_limit": "Against 12 measured cases on GaN and SiC, ten of this method's conduction edges were within about 0.8 eV, as often high as low. MgO's was about 3 eV too low, and that of an oxide of Al and Ti 1.5 eV too high. So a change in the barrier for electrons between insulators was no better than predicting none. Where our DFT code holds a lanthanide's 4f shell in the core, it uses pslibrary's PAW files with an added f projector. That projector was set by agreement with VASP, so a repeat in VASP isn't wholly independent.", "caveats": ["The learned potential treated Sm as Y. DFT has Sm with its 4f shell in the core, so the edges leave out any 4f levels.", "By our own rule, a cell is partly crystallised if its cations' strongest Bragg peak is over half a perfect crystal's. Glassy ones have 0.15 to 0.4 of it, and some lie between.", "The hybrid's gaps of these glasses can miss those of real films by about 2 eV either way. Silica's is 9.9 eV against a measured 8.9 (Afanas'ev and Stesmans, 2000), and MgO's barriers on GaN are 2.3 eV for holes and 0.1 for electrons, against a measured 1.2 and 2.8 (Supardan and colleagues, 2019)."], "quench_ps": 13.8, "partly_crystallised": false, "strongest_bragg_peak_of_the_cations": 0.201, "barriers_ev": {"electrons": 1.625, "holes": 0.578}, "r2scan_gap_at_one_k_point_ev": 2.161, "largest_force_left_ev_angstrom": 0.074, "structure_from_learned_potential": {"lattice_angstrom": [[9.567, 5.524, 0.0], [-9.567, 5.524, 0.0], [0.0, 0.0, 47.376]], "sites_fractional": [["Ga", 0.0095, 0.5015, 0.594], ["Ga", 0.1657, 0.83, 0.5925], ["Ga", 0.0005, 0.9967, 0.5931], ["Ga", 0.1705, 0.3291, 0.5916], ["Ga", 0.3395, 0.6791, 0.5922], ["Ga", 0.3355, 0.161, 0.5935], ["Ga", 0.4966, 0.4994, 0.5933], ["Ga", 0.6678, 0.8302, 0.5922], ["Ga", 0.5102, 0.0024, 0.5907], ["Ga", 0.6684, 0.3341, 0.5845], ["Ga", 0.8291, 0.6645, 0.5938], ["Ga", 0.8431, 0.1685, 0.5947], ["N", 0.1672, 0.667, 0.5782], ["N", 0.337, 0.9961, 0.5789], ["N", 0.1703, 0.1618, 0.5788], ["N", 0.3334, 0.5038, 0.5792], ["N", 0.507, 0.8366, 0.5773], ["N", 0.4996, 0.3327, 0.5788], ["N", 0.6646, 0.6617, 0.5786], ["N", 0.8352, 0.0007, 0.5794], ["N", 0.6774, 0.1714, 0.5783], ["N", 0.8387, 0.5013, 0.5799], ["N", 0.9978, 0.8288, 0.5792], ["N", 0.0039, 0.3327, 0.5791], ["Ga", 0.167, 0.6669, 0.5375], ["Ga", 0.3332, 0.9991, 0.5378], ["Ga", 0.1668, 0.1655, 0.5377], ["Ga", 0.3332, 0.5009, 0.5379], ["Ga", 0.5007, 0.8329, 0.5369], ["Ga", 0.4976, 0.3333, 0.5369], ["Ga", 0.6664, 0.666, 0.5377], ["Ga", 0.8336, 0.0002, 0.5381], ["Ga", 0.6685, 0.1654, 0.5366], ["Ga", 0.8368, 0.5029, 0.5373], ["Ga", 0.9998, 0.833, 0.5379], ["Ga", 0.0001, 0.333, 0.538], ["N", 0.0, 0.5, 0.5239], ["N", 0.1667, 0.8333, 0.5239], ["N", 0.0, 0.0, 0.5239], ["N", 0.1667, 0.3333, 0.5239], ["N", 0.3333, 0.6667, 0.5239], ["N", 0.3333, 0.1667, 0.5239], ["N", 0.5, 0.5, 0.5239], ["N", 0.6667, 0.8333, 0.5239], ["N", 0.5, 0.0, 0.5239], ["N", 0.6667, 0.3333, 0.5239], ["N", 0.8333, 0.6667, 0.5239], ["N", 0.8333, 0.1667, 0.5239], ["Ga", 0.0, 0.5, 0.4826], ["Ga", 0.1667, 0.8333, 0.4826], ["Ga", 0.0, 0.0, 0.4826], ["Ga", 0.1667, 0.3333, 0.4826], ["Ga", 0.3333, 0.6667, 0.4826], ["Ga", 0.3333, 0.1667, 0.4826], ["Ga", 0.5, 0.5, 0.4826], ["Ga", 0.6667, 0.8333, 0.4826], ["Ga", 0.5, 0.0, 0.4826], ["Ga", 0.6667, 0.3333, 0.4826], ["Ga", 0.8333, 0.6667, 0.4826], ["Ga", 0.8333, 0.1667, 0.4826], ["N", 0.1667, 0.6667, 0.4691], ["N", 0.3333, 1.0, 0.4691], ["N", 0.1667, 0.1667, 0.4691], ["N", 0.3333, 0.5, 0.4691], ["N", 0.5, 0.8333, 0.4691], ["N", 0.5, 0.3333, 0.4691], ["N", 0.6667, 0.6667, 0.4691], ["N", 0.8333, 1.0, 0.4691], ["N", 0.6667, 0.1667, 0.4691], ["N", 0.8333, 0.5, 0.4691], ["N", 0.0, 0.8333, 0.4691], ["N", 1.0, 0.3333, 0.4691], ["Ga", 0.1667, 0.6667, 0.4278], ["Ga", 0.3333, 1.0, 0.4278], ["Ga", 0.1667, 0.1667, 0.4278], ["Ga", 0.3333, 0.5, 0.4278], ["Ga", 0.5, 0.8333, 0.4278], ["Ga", 0.5, 0.3333, 0.4278], ["Ga", 0.6667, 0.6667, 0.4278], ["Ga", 0.8333, 1.0, 0.4278], ["Ga", 0.6667, 0.1667, 0.4278], ["Ga", 0.8333, 0.5, 0.4278], ["Ga", 0.0, 0.8333, 0.4278], ["Ga", 1.0, 0.3333, 0.4278], ["N", 0.0, 0.5, 0.4143], ["N", 0.1667, 0.8333, 0.4143], ["N", 0.0, 0.0, 0.4143], ["N", 0.1667, 0.3333, 0.4143], ["N", 0.3333, 0.6667, 0.4143], ["N", 0.3333, 0.1667, 0.4143], ["N", 0.5, 0.5, 0.4143], ["N", 0.6667, 0.8333, 0.4143], ["N", 0.5, 0.0, 0.4143], ["N", 0.6667, 0.3333, 0.4143], ["N", 0.8333, 0.6667, 0.4143], ["N", 0.8333, 0.1667, 0.4143], ["Ga", 0.0, 0.5, 0.373], ["Ga", 0.1667, 0.8333, 0.373], ["Ga", 0.0, 0.0, 0.373], ["Ga", 0.1667, 0.3333, 0.373], ["Ga", 0.3333, 0.6667, 0.373], ["Ga", 0.3333, 0.1667, 0.373], ["Ga", 0.5, 0.5, 0.373], ["Ga", 0.6667, 0.8333, 0.373], ["Ga", 0.5, 0.0, 0.373], ["Ga", 0.6667, 0.3333, 0.373], ["Ga", 0.8333, 0.6667, 0.373], ["Ga", 0.8333, 0.1667, 0.373], ["N", 0.1667, 0.6667, 0.3594], ["N", 0.3333, 1.0, 0.3594], ["N", 0.1667, 0.1667, 0.3594], ["N", 0.3333, 0.5, 0.3594], ["N", 0.5, 0.8333, 0.3594], ["N", 0.5, 0.3333, 0.3594], ["N", 0.6667, 0.6667, 0.3594], ["N", 0.8333, 1.0, 0.3594], ["N", 0.6667, 0.1667, 0.3594], ["N", 0.8333, 0.5, 0.3594], ["N", 0.0, 0.8333, 0.3594], ["N", 1.0, 0.3333, 0.3594], ["H", 0.3333, 1.0, 0.3379], ["H", 0.1667, 0.1667, 0.3379], ["H", 0.3333, 0.5, 0.3379], ["H", 0.5, 0.8333, 0.3379], ["H", 0.6667, 0.6667, 0.3379], ["H", 0.6667, 0.1667, 0.3379], ["H", 0.8333, 0.5, 0.3379], ["H", 0.0, 0.8333, 0.3379], ["H", 1.0, 0.3333, 0.3379], ["Ga", 0.0017, 0.5029, 0.001], ["Ga", 0.1735, 0.8369, 0.9989], ["Ga", 0.0035, 0.0062, 0.0061], ["Ga", 0.1673, 0.3369, 0.997], ["Ga", 0.3373, 0.6698, 0.9981], ["Ga", 0.3395, 0.1743, 0.9984], ["Ga", 0.5079, 0.5076, 0.0011], ["Ga", 0.6682, 0.8408, 0.9992], ["Ga", 0.5007, 0.0033, 0.9987], ["Ga", 0.6712, 0.3327, 0.0013], ["Ga", 0.8315, 0.6679, 0.0074], ["Ga", 0.837, 0.177, 0.9979], ["N", 0.1703, 0.6693, 0.0132], ["N", 0.3342, 0.0058, 0.0132], ["N", 0.1714, 0.1712, 0.0132], ["N", 0.3359, 0.5017, 0.0124], ["N", 0.4999, 0.8358, 0.0134], ["N", 0.5052, 0.3381, 0.0137], ["N", 0.6714, 0.6779, 0.0154], ["N", 0.8372, 0.0083, 0.0127], ["N", 0.6686, 0.1661, 0.0142], ["N", 0.8355, 0.5038, 0.015], ["N", 0.0027, 0.8363, 0.0127], ["N", 0.003, 0.3372, 0.0135], ["Ga", 0.1681, 0.6669, 0.0543], ["Ga", 0.3345, 0.0014, 0.0541], ["Ga", 0.1699, 0.1699, 0.055], ["Ga", 0.3329, 0.5004, 0.0539], ["Ga", 0.499, 0.8335, 0.0542], ["Ga", 0.5005, 0.3335, 0.0547], ["Ga", 0.6653, 0.668, 0.0562], ["Ga", 0.8318, 0.0013, 0.0549], ["Ga", 0.6666, 0.1656, 0.0547], ["Ga", 0.8336, 0.4984, 0.0561], ["Ga", 0.0024, 0.8341, 0.056], ["Ga", 0.0004, 0.333, 0.0543], ["N", 0.0, 0.5, 0.0683], ["N", 0.1667, 0.8333, 0.0683], ["N", 0.0, 0.0, 0.0683], ["N", 0.1667, 0.3333, 0.0683], ["N", 0.3333, 0.6667, 0.0683], ["N", 0.3333, 0.1667, 0.0683], ["N", 0.5, 0.5, 0.0683], ["N", 0.6667, 0.8333, 0.0683], ["N", 0.5, 0.0, 0.0683], ["N", 0.6667, 0.3333, 0.0683], ["N", 0.8333, 0.6667, 0.0683], ["N", 0.8333, 0.1667, 0.0683], ["Ga", 0.0, 0.5, 0.1096], ["Ga", 0.1667, 0.8333, 0.1096], ["Ga", 0.0, 0.0, 0.1096], ["Ga", 0.1667, 0.3333, 0.1096], ["Ga", 0.3333, 0.6667, 0.1096], ["Ga", 0.3333, 0.1667, 0.1096], ["Ga", 0.5, 0.5, 0.1096], ["Ga", 0.6667, 0.8333, 0.1096], ["Ga", 0.5, 0.0, 0.1096], ["Ga", 0.6667, 0.3333, 0.1096], ["Ga", 0.8333, 0.6667, 0.1096], ["Ga", 0.8333, 0.1667, 0.1096], ["N", 0.1667, 0.6667, 0.1232], ["N", 0.3333, 1.0, 0.1232], ["N", 0.1667, 0.1667, 0.1232], ["N", 0.3333, 0.5, 0.1232], ["N", 0.5, 0.8333, 0.1232], ["N", 0.5, 0.3333, 0.1232], ["N", 0.6667, 0.6667, 0.1232], ["N", 0.8333, 1.0, 0.1232], ["N", 0.6667, 0.1667, 0.1232], ["N", 0.8333, 0.5, 0.1232], ["N", 0.0, 0.8333, 0.1232], ["N", 1.0, 0.3333, 0.1232], ["Ga", 0.1667, 0.6667, 0.1645], ["Ga", 0.3333, 1.0, 0.1645], ["Ga", 0.1667, 0.1667, 0.1645], ["Ga", 0.3333, 0.5, 0.1645], ["Ga", 0.5, 0.8333, 0.1645], ["Ga", 0.5, 0.3333, 0.1645], ["Ga", 0.6667, 0.6667, 0.1645], ["Ga", 0.8333, 1.0, 0.1645], ["Ga", 0.6667, 0.1667, 0.1645], ["Ga", 0.8333, 0.5, 0.1645], ["Ga", 0.0, 0.8333, 0.1645], ["Ga", 1.0, 0.3333, 0.1645], ["N", 0.0, 0.5, 0.178], ["N", 0.1667, 0.8333, 0.178], ["N", 0.0, 0.0, 0.178], ["N", 0.1667, 0.3333, 0.178], ["N", 0.3333, 0.6667, 0.178], ["N", 0.3333, 0.1667, 0.178], ["N", 0.5, 0.5, 0.178], ["N", 0.6667, 0.8333, 0.178], ["N", 0.5, 0.0, 0.178], ["N", 0.6667, 0.3333, 0.178], ["N", 0.8333, 0.6667, 0.178], ["N", 0.8333, 0.1667, 0.178], ["Ga", 0.0, 0.5, 0.2193], ["Ga", 0.1667, 0.8333, 0.2193], ["Ga", 0.0, 0.0, 0.2193], ["Ga", 0.1667, 0.3333, 0.2193], ["Ga", 0.3333, 0.6667, 0.2193], ["Ga", 0.3333, 0.1667, 0.2193], ["Ga", 0.5, 0.5, 0.2193], ["Ga", 0.6667, 0.8333, 0.2193], ["Ga", 0.5, 0.0, 0.2193], ["Ga", 0.6667, 0.3333, 0.2193], ["Ga", 0.8333, 0.6667, 0.2193], ["Ga", 0.8333, 0.1667, 0.2193], ["N", 0.1667, 0.6667, 0.2328], ["N", 0.3333, 1.0, 0.2328], ["N", 0.1667, 0.1667, 0.2328], ["N", 0.3333, 0.5, 0.2328], ["N", 0.5, 0.8333, 0.2328], ["N", 0.5, 0.3333, 0.2328], ["N", 0.6667, 0.6667, 0.2328], ["N", 0.8333, 1.0, 0.2328], ["N", 0.6667, 0.1667, 0.2328], ["N", 0.8333, 0.5, 0.2328], ["N", 0.0, 0.8333, 0.2328], ["N", 1.0, 0.3333, 0.2328], ["H", 0.3333, 1.0, 0.2543], ["H", 0.1667, 0.1667, 0.2543], ["H", 0.3333, 0.5, 0.2543], ["H", 0.5, 0.8333, 0.2543], ["H", 0.6667, 0.6667, 0.2543], ["H", 0.6667, 0.1667, 0.2543], ["H", 0.8333, 0.5, 0.2543], ["H", 0.0, 0.8333, 0.2543], ["H", 1.0, 0.3333, 0.2543], ["O", 0.2847, 0.6435, 0.8643], ["O", 0.2462, 0.2579, 0.6884], ["Sm", 0.788, 0.5606, 0.8359], ["Sm", 0.555, 0.0804, 0.7141], ["O", 0.9543, 0.5147, 0.8292], ["Sm", 0.3695, 0.8804, 0.8684], ["O", 0.6989, 0.3441, 0.9634], ["O", 0.5318, 0.8988, 0.7458], ["O", 0.9244, 0.5225, 0.7497], ["O", 0.4762, 0.8988, 0.6841], ["O", 0.157, 0.7379, 0.7782], ["Sm", 0.6763, 0.9792, 0.6574], ["O", 0.4303, 0.2363, 0.9015], ["O", 0.0267, 0.4958, 0.6324], ["O", 0.8095, 0.6533, 0.6327], ["O", 0.5193, 0.6214, 0.8503], ["O", 0.6621, 0.8141, 0.6304], ["O", 0.9946, 0.985, 0.6316], ["O", 0.3038, 0.2792, 0.8339], ["Sm", 0.6893, 0.7692, 0.7849], ["O", 0.0624, 0.8918, 0.7441], ["O", 0.2053, 0.8101, 0.9027], ["O", 0.9544, 0.99, 0.8664], ["O", 0.176, 0.3261, 0.88], ["O", 0.6677, 0.8541, 0.9614], ["Sm", 0.3641, 0.9599, 0.6513], ["O", 0.5556, 0.0857, 0.8484], ["Sm", 0.7413, 0.5179, 0.7244], ["Sm", 0.6328, 0.6427, 0.6589], ["Sm", 0.5154, 0.6705, 0.9358], ["O", 0.1395, 0.0318, 0.9167], ["O", 0.7077, 0.9115, 0.822], ["O", 0.7374, 0.4168, 0.9135], ["Sm", 0.4249, 0.406, 0.8711], ["Sm", 0.8724, 0.8791, 0.7212], ["O", 0.0345, 0.1527, 0.7282], ["O", 0.9164, 0.2427, 0.8442], ["O", 0.8416, 0.9674, 0.763], ["Sm", 0.0266, 0.4852, 0.787], ["Sm", 0.6548, 0.0102, 0.9324], ["O", 0.0823, 0.1347, 0.7953], ["O", 0.8606, 0.1726, 0.6349], ["Ta", 0.4664, 0.2082, 0.7653], ["Sm", 0.2204, 0.0869, 0.7175], ["O", 0.3442, 0.714, 0.6301], ["Sm", 0.0932, 0.7, 0.7309], ["Sm", 0.7344, 0.8298, 0.8641], ["O", 0.1811, 0.3174, 0.6301], ["O", 0.1383, 0.3715, 0.7633], ["Sm", 0.547, 0.377, 0.9387], ["Sm", 0.0734, 0.8832, 0.789], ["Sm", 0.7242, 0.1142, 0.8186], ["Sm", 0.0638, 0.4498, 0.8644], ["Sm", 0.1601, 0.6552, 0.9361], ["Ta", 0.982, 0.1623, 0.7662], ["Sm", 0.8811, 0.3463, 0.6625], ["Sm", 0.3126, 0.3681, 0.7905], ["Sm", 0.6158, 0.2277, 0.8847], ["O", 0.4002, 0.5521, 0.6859], ["Sm", 0.3225, 0.0119, 0.9324], ["O", 0.1483, 0.3128, 0.9599], ["Sm", 0.2075, 0.2509, 0.9232], ["O", 0.4269, 0.4673, 0.9152], ["O", 0.4943, 0.0098, 0.9607], ["O", 0.0112, 0.47, 0.9095], ["O", 0.9297, 0.6838, 0.6994], ["O", 0.4565, 0.6058, 0.7939], ["O", 0.0385, 0.9747, 0.6873], ["O", 0.294, 0.0484, 0.7916], ["O", 0.3557, 0.2012, 0.9597], ["O", 0.475, 0.4828, 0.632], ["O", 0.1608, 0.833, 0.6319], ["Sm", 0.4302, 0.3069, 0.6643], ["O", 0.8466, 0.7326, 0.8044], ["O", 0.3326, 0.2634, 0.7497], ["O", 0.5044, 0.343, 0.7937], ["O", 0.5512, 0.0272, 0.6285], ["O", 0.3947, 0.1057, 0.6873], ["O", 0.6217, 0.8324, 0.9023], ["O", 0.3697, 0.0296, 0.7421], ["O", 0.2395, 0.9642, 0.8513], ["O", 0.6995, 0.8294, 0.6896], ["O", 0.6328, 0.4606, 0.6833], ["O", 0.8754, 0.2369, 0.7819], ["Ta", 0.3786, 0.6379, 0.8294], ["O", 0.78, 0.2067, 0.9082], ["Sm", 0.389, 0.897, 0.7776], ["Sm", 0.0631, 0.8832, 0.8821], ["O", 0.6097, 0.2885, 0.7381], ["O", 0.2465, 0.6268, 0.7231], ["O", 0.9837, 0.504, 0.9625], ["O", 0.3386, 0.6647, 0.9586], ["O", 0.5686, 0.5475, 0.9648], ["Sm", 0.2491, 0.5185, 0.6503], ["Sm", 0.2049, 0.4008, 0.7166], ["Sm", 0.072, 0.1769, 0.8446], ["O", 0.1734, 0.8305, 0.9608], ["O", 0.0663, 0.369, 0.6812], ["O", 0.4891, 0.0147, 0.9044], ["O", 0.3642, 0.1506, 0.6311], ["O", 0.553, 0.1221, 0.79], ["O", 0.7389, 0.1648, 0.6873], ["Sm", 0.4769, 0.744, 0.7122], ["O", 0.5955, 0.3703, 0.8525], ["Ta", 0.8486, 0.3593, 0.9347], ["O", 0.7063, 0.6821, 0.7423], ["Sm", 0.4165, 0.1584, 0.8288], ["Sm", 0.0545, 0.1581, 0.6607], ["Sm", 0.9882, 0.807, 0.656], ["O", 0.2028, 0.4759, 0.8192], ["O", 0.8289, 0.1961, 0.9595], ["O", 0.4068, 0.815, 0.8206], ["O", 0.8414, 0.7049, 0.8697]]}, "structure_after_r2scan": {"lattice_angstrom": [[9.567, 5.524, 0.0], [-9.567, 5.524, 0.0], [0.0, 0.0, 47.376]], "sites_fractional": [["Ga", 0.0082, 0.5, 0.5938], ["Ga", 0.1632, 0.8292, 0.591], ["Ga", 0.9953, 0.9981, 0.5932], ["Ga", 0.1662, 0.326, 0.592], ["Ga", 0.3373, 0.6799, 0.5918], ["Ga", 0.3323, 0.1577, 0.5928], ["Ga", 0.4942, 0.4977, 0.5923], ["Ga", 0.6648, 0.8262, 0.5905], ["Ga", 0.5078, 0.0021, 0.5895], ["Ga", 0.6666, 0.3334, 0.5842], ["Ga", 0.8279, 0.661, 0.5918], ["Ga", 0.8395, 0.1715, 0.5937], ["N", 0.1651, 0.666, 0.5776], ["N", 0.3348, 0.9945, 0.5779], ["N", 0.1673, 0.1602, 0.5788], ["N", 0.3298, 0.5026, 0.5794], ["N", 0.5047, 0.8354, 0.5767], ["N", 0.4969, 0.3304, 0.5785], ["N", 0.6627, 0.6584, 0.5774], ["N", 0.8309, 0.0008, 0.579], ["N", 0.6741, 0.1709, 0.5774], ["N", 0.838, 0.4986, 0.5788], ["N", 0.9952, 0.8307, 0.5789], ["N", 0.0032, 0.3326, 0.5785], ["Ga", 0.1665, 0.6665, 0.5373], ["Ga", 0.333, 0.999, 0.5373], ["Ga", 0.1662, 0.1655, 0.5378], ["Ga", 0.3322, 0.5007, 0.5381], ["Ga", 0.5002, 0.8328, 0.5366], ["Ga", 0.4974, 0.3331, 0.5368], ["Ga", 0.6661, 0.6656, 0.5371], ["Ga", 0.8333, 0.0005, 0.538], ["Ga", 0.6684, 0.1656, 0.5363], ["Ga", 0.8367, 0.5022, 0.537], ["Ga", 0.9995, 0.8338, 0.5378], ["Ga", 0.0004, 0.3333, 0.5379], ["N", 0.0, 0.5, 0.5239], ["N", 0.1667, 0.8333, 0.5239], ["N", 0.0, 0.0, 0.5239], ["N", 0.1667, 0.3333, 0.5239], ["N", 0.3333, 0.6667, 0.5239], ["N", 0.3333, 0.1667, 0.5239], ["N", 0.5, 0.5, 0.5239], ["N", 0.6667, 0.8333, 0.5239], ["N", 0.5, 0.0, 0.5239], ["N", 0.6667, 0.3333, 0.5239], ["N", 0.8333, 0.6667, 0.5239], ["N", 0.8333, 0.1667, 0.5239], ["Ga", 0.0, 0.5, 0.4826], ["Ga", 0.1667, 0.8333, 0.4826], ["Ga", 0.0, 0.0, 0.4826], ["Ga", 0.1667, 0.3333, 0.4826], ["Ga", 0.3333, 0.6667, 0.4826], ["Ga", 0.3333, 0.1667, 0.4826], ["Ga", 0.5, 0.5, 0.4826], ["Ga", 0.6667, 0.8333, 0.4826], ["Ga", 0.5, 0.0, 0.4826], ["Ga", 0.6667, 0.3333, 0.4826], ["Ga", 0.8333, 0.6667, 0.4826], ["Ga", 0.8333, 0.1667, 0.4826], ["N", 0.1667, 0.6667, 0.4691], ["N", 0.3333, 1.0, 0.4691], ["N", 0.1667, 0.1667, 0.4691], ["N", 0.3333, 0.5, 0.4691], ["N", 0.5, 0.8333, 0.4691], ["N", 0.5, 0.3333, 0.4691], ["N", 0.6667, 0.6667, 0.4691], ["N", 0.8333, 1.0, 0.4691], ["N", 0.6667, 0.1667, 0.4691], ["N", 0.8333, 0.5, 0.4691], ["N", 0.0, 0.8333, 0.4691], ["N", 1.0, 0.3333, 0.4691], ["Ga", 0.1667, 0.6667, 0.4278], ["Ga", 0.3333, 1.0, 0.4278], ["Ga", 0.1667, 0.1667, 0.4278], ["Ga", 0.3333, 0.5, 0.4278], ["Ga", 0.5, 0.8333, 0.4278], ["Ga", 0.5, 0.3333, 0.4278], ["Ga", 0.6667, 0.6667, 0.4278], ["Ga", 0.8333, 1.0, 0.4278], ["Ga", 0.6667, 0.1667, 0.4278], ["Ga", 0.8333, 0.5, 0.4278], ["Ga", 0.0, 0.8333, 0.4278], ["Ga", 1.0, 0.3333, 0.4278], ["N", 0.0, 0.5, 0.4143], ["N", 0.1667, 0.8333, 0.4143], ["N", 0.0, 0.0, 0.4143], ["N", 0.1667, 0.3333, 0.4143], ["N", 0.3333, 0.6667, 0.4143], ["N", 0.3333, 0.1667, 0.4143], ["N", 0.5, 0.5, 0.4143], ["N", 0.6667, 0.8333, 0.4143], ["N", 0.5, 0.0, 0.4143], ["N", 0.6667, 0.3333, 0.4143], ["N", 0.8333, 0.6667, 0.4143], ["N", 0.8333, 0.1667, 0.4143], ["Ga", 0.0, 0.5, 0.373], ["Ga", 0.1667, 0.8333, 0.373], ["Ga", 0.0, 0.0, 0.373], ["Ga", 0.1667, 0.3333, 0.373], ["Ga", 0.3333, 0.6667, 0.373], ["Ga", 0.3333, 0.1667, 0.373], ["Ga", 0.5, 0.5, 0.373], ["Ga", 0.6667, 0.8333, 0.373], ["Ga", 0.5, 0.0, 0.373], ["Ga", 0.6667, 0.3333, 0.373], ["Ga", 0.8333, 0.6667, 0.373], ["Ga", 0.8333, 0.1667, 0.373], ["N", 0.1667, 0.6667, 0.3594], ["N", 0.3333, 1.0, 0.3594], ["N", 0.1667, 0.1667, 0.3594], ["N", 0.3333, 0.5, 0.3594], ["N", 0.5, 0.8333, 0.3594], ["N", 0.5, 0.3333, 0.3594], ["N", 0.6667, 0.6667, 0.3594], ["N", 0.8333, 1.0, 0.3594], ["N", 0.6667, 0.1667, 0.3594], ["N", 0.8333, 0.5, 0.3594], ["N", 0.0, 0.8333, 0.3594], ["N", 1.0, 0.3333, 0.3594], ["H", 0.3333, 1.0, 0.3379], ["H", 0.1667, 0.1667, 0.3379], ["H", 0.3333, 0.5, 0.3379], ["H", 0.5, 0.8333, 0.3379], ["H", 0.6667, 0.6667, 0.3379], ["H", 0.6667, 0.1667, 0.3379], ["H", 0.8333, 0.5, 0.3379], ["H", 0.0, 0.8333, 0.3379], ["H", 1.0, 0.3333, 0.3379], ["Ga", 0.9979, 0.4997, 0.0016], ["Ga", 0.169, 0.8331, 0.9992], ["Ga", 0.0002, 0.0039, 0.0065], ["Ga", 0.1647, 0.3366, 0.9979], ["Ga", 0.3367, 0.6685, 0.9997], ["Ga", 0.3327, 0.1685, 0.9991], ["Ga", 0.5064, 0.5047, 0.0017], ["Ga", 0.6671, 0.8381, 0.9997], ["Ga", 0.4978, 0.0015, 0.9992], ["Ga", 0.6687, 0.33, 0.002], ["Ga", 0.8284, 0.6659, 0.0067], ["Ga", 0.8344, 0.1743, 0.9986], ["N", 0.1676, 0.6664, 0.0135], ["N", 0.3302, 0.0016, 0.0135], ["N", 0.1675, 0.1698, 0.0136], ["N", 0.3353, 0.5, 0.0131], ["N", 0.4999, 0.8354, 0.0138], ["N", 0.5011, 0.3334, 0.0137], ["N", 0.669, 0.6752, 0.0158], ["N", 0.8346, 0.0061, 0.0134], ["N", 0.6662, 0.1636, 0.0147], ["N", 0.8324, 0.5024, 0.0151], ["N", 0.9995, 0.8342, 0.0132], ["N", 0.9998, 0.3352, 0.0142], ["Ga", 0.1676, 0.6666, 0.0545], ["Ga", 0.3339, 0.0008, 0.0542], ["Ga", 0.1693, 0.1696, 0.055], ["Ga", 0.3328, 0.5, 0.0542], ["Ga", 0.4993, 0.8338, 0.0544], ["Ga", 0.4999, 0.3328, 0.0547], ["Ga", 0.6654, 0.6679, 0.0562], ["Ga", 0.8314, 0.0012, 0.055], ["Ga", 0.6662, 0.1651, 0.0549], ["Ga", 0.8332, 0.4986, 0.0561], ["Ga", 0.0017, 0.8335, 0.0558], ["Ga", 1.0, 0.3328, 0.0546], ["N", 0.0, 0.5, 0.0683], ["N", 0.1667, 0.8333, 0.0683], ["N", 0.0, 0.0, 0.0683], ["N", 0.1667, 0.3333, 0.0683], ["N", 0.3333, 0.6667, 0.0683], ["N", 0.3333, 0.1667, 0.0683], ["N", 0.5, 0.5, 0.0683], ["N", 0.6667, 0.8333, 0.0683], ["N", 0.5, 0.0, 0.0683], ["N", 0.6667, 0.3333, 0.0683], ["N", 0.8333, 0.6667, 0.0683], ["N", 0.8333, 0.1667, 0.0683], ["Ga", 0.0, 0.5, 0.1096], ["Ga", 0.1667, 0.8333, 0.1096], ["Ga", 0.0, 0.0, 0.1096], ["Ga", 0.1667, 0.3333, 0.1096], ["Ga", 0.3333, 0.6667, 0.1096], ["Ga", 0.3333, 0.1667, 0.1096], ["Ga", 0.5, 0.5, 0.1096], ["Ga", 0.6667, 0.8333, 0.1096], ["Ga", 0.5, 0.0, 0.1096], ["Ga", 0.6667, 0.3333, 0.1096], ["Ga", 0.8333, 0.6667, 0.1096], ["Ga", 0.8333, 0.1667, 0.1096], ["N", 0.1667, 0.6667, 0.1232], ["N", 0.3333, 1.0, 0.1232], ["N", 0.1667, 0.1667, 0.1232], ["N", 0.3333, 0.5, 0.1232], ["N", 0.5, 0.8333, 0.1232], ["N", 0.5, 0.3333, 0.1232], ["N", 0.6667, 0.6667, 0.1232], ["N", 0.8333, 1.0, 0.1232], ["N", 0.6667, 0.1667, 0.1232], ["N", 0.8333, 0.5, 0.1232], ["N", 0.0, 0.8333, 0.1232], ["N", 1.0, 0.3333, 0.1232], ["Ga", 0.1667, 0.6667, 0.1645], ["Ga", 0.3333, 1.0, 0.1645], ["Ga", 0.1667, 0.1667, 0.1645], ["Ga", 0.3333, 0.5, 0.1645], ["Ga", 0.5, 0.8333, 0.1645], ["Ga", 0.5, 0.3333, 0.1645], ["Ga", 0.6667, 0.6667, 0.1645], ["Ga", 0.8333, 1.0, 0.1645], ["Ga", 0.6667, 0.1667, 0.1645], ["Ga", 0.8333, 0.5, 0.1645], ["Ga", 0.0, 0.8333, 0.1645], ["Ga", 1.0, 0.3333, 0.1645], ["N", 0.0, 0.5, 0.178], ["N", 0.1667, 0.8333, 0.178], ["N", 0.0, 0.0, 0.178], ["N", 0.1667, 0.3333, 0.178], ["N", 0.3333, 0.6667, 0.178], ["N", 0.3333, 0.1667, 0.178], ["N", 0.5, 0.5, 0.178], ["N", 0.6667, 0.8333, 0.178], ["N", 0.5, 0.0, 0.178], ["N", 0.6667, 0.3333, 0.178], ["N", 0.8333, 0.6667, 0.178], ["N", 0.8333, 0.1667, 0.178], ["Ga", 0.0, 0.5, 0.2193], ["Ga", 0.1667, 0.8333, 0.2193], ["Ga", 0.0, 0.0, 0.2193], ["Ga", 0.1667, 0.3333, 0.2193], ["Ga", 0.3333, 0.6667, 0.2193], ["Ga", 0.3333, 0.1667, 0.2193], ["Ga", 0.5, 0.5, 0.2193], ["Ga", 0.6667, 0.8333, 0.2193], ["Ga", 0.5, 0.0, 0.2193], ["Ga", 0.6667, 0.3333, 0.2193], ["Ga", 0.8333, 0.6667, 0.2193], ["Ga", 0.8333, 0.1667, 0.2193], ["N", 0.1667, 0.6667, 0.2328], ["N", 0.3333, 1.0, 0.2328], ["N", 0.1667, 0.1667, 0.2328], ["N", 0.3333, 0.5, 0.2328], ["N", 0.5, 0.8333, 0.2328], ["N", 0.5, 0.3333, 0.2328], ["N", 0.6667, 0.6667, 0.2328], ["N", 0.8333, 1.0, 0.2328], ["N", 0.6667, 0.1667, 0.2328], ["N", 0.8333, 0.5, 0.2328], ["N", 0.0, 0.8333, 0.2328], ["N", 1.0, 0.3333, 0.2328], ["H", 0.3333, 1.0, 0.2543], ["H", 0.1667, 0.1667, 0.2543], ["H", 0.3333, 0.5, 0.2543], ["H", 0.5, 0.8333, 0.2543], ["H", 0.6667, 0.6667, 0.2543], ["H", 0.6667, 0.1667, 0.2543], ["H", 0.8333, 0.5, 0.2543], ["H", 0.0, 0.8333, 0.2543], ["H", 1.0, 0.3333, 0.2543], ["O", 0.2859, 0.6179, 0.8644], ["O", 0.2408, 0.2573, 0.6879], ["Sm", 0.7453, 0.5291, 0.8302], ["Sm", 0.5735, 0.0786, 0.7145], ["O", 0.9269, 0.496, 0.828], ["Sm", 0.3566, 0.8539, 0.8678], ["O", 0.6906, 0.3279, 0.9643], ["O", 0.5638, 0.9011, 0.7471], ["O", 0.9141, 0.5119, 0.7459], ["O", 0.4916, 0.8943, 0.6838], ["O", 0.1385, 0.7251, 0.7779], ["Sm", 0.6852, 0.9759, 0.6542], ["O", 0.4108, 0.2163, 0.9013], ["O", 0.0275, 0.4974, 0.6319], ["O", 0.8071, 0.6365, 0.63], ["O", 0.5095, 0.5955, 0.8421], ["O", 0.6501, 0.7926, 0.628], ["O", 0.9711, 0.9878, 0.6316], ["O", 0.2846, 0.2625, 0.8343], ["Sm", 0.6638, 0.7549, 0.7817], ["O", 0.0617, 0.885, 0.7444], ["O", 0.1869, 0.7873, 0.9015], ["O", 0.932, 0.9565, 0.8606], ["O", 0.1528, 0.3101, 0.8804], ["O", 0.6745, 0.8459, 0.962], ["Sm", 0.3605, 0.9418, 0.6513], ["O", 0.5366, 0.0588, 0.8481], ["Sm", 0.7262, 0.5043, 0.7233], ["Sm", 0.6373, 0.6299, 0.6577], ["Sm", 0.508, 0.6577, 0.9364], ["O", 0.1119, 0.0087, 0.9141], ["O", 0.6772, 0.8907, 0.8194], ["O", 0.729, 0.4042, 0.9143], ["Sm", 0.4065, 0.395, 0.871], ["Sm", 0.8745, 0.8739, 0.7199], ["O", 0.0217, 0.1466, 0.7261], ["O", 0.89, 0.2289, 0.8446], ["O", 0.8394, 0.9564, 0.7627], ["Sm", 0.0115, 0.4748, 0.7857], ["Sm", 0.6459, 0.9973, 0.9331], ["O", 0.0583, 0.1323, 0.7945], ["O", 0.8505, 0.1882, 0.6328], ["Ta", 0.4651, 0.2039, 0.7658], ["Sm", 0.2251, 0.0828, 0.7179], ["O", 0.3426, 0.7206, 0.6294], ["Sm", 0.0894, 0.699, 0.7294], ["Sm", 0.7063, 0.8052, 0.8613], ["O", 0.1681, 0.3077, 0.6304], ["O", 0.1214, 0.3592, 0.763], ["Sm", 0.5321, 0.3575, 0.9395], ["Sm", 0.0623, 0.8778, 0.7914], ["Sm", 0.7046, 0.0991, 0.8163], ["Sm", 0.0444, 0.4398, 0.8643], ["Sm", 0.1549, 0.6407, 0.9373], ["Ta", 0.9626, 0.1546, 0.7637], ["Sm", 0.8651, 0.3617, 0.6634], ["Sm", 0.2923, 0.3381, 0.7894], ["Sm", 0.6075, 0.2116, 0.884], ["O", 0.4124, 0.5426, 0.6856], ["Sm", 0.3027, 0.9972, 0.9311], ["O", 0.1447, 0.325, 0.9608], ["Sm", 0.1827, 0.2347, 0.9237], ["O", 0.4036, 0.4469, 0.9169], ["O", 0.4844, 0.0037, 0.9614], ["O", 0.0006, 0.4564, 0.9109], ["O", 0.9138, 0.6856, 0.6987], ["O", 0.4183, 0.5973, 0.7881], ["O", 0.0465, 0.9773, 0.6865], ["O", 0.2766, 0.0909, 0.7877], ["O", 0.3313, 0.1837, 0.9605], ["O", 0.4662, 0.4741, 0.6305], ["O", 0.1542, 0.8293, 0.6297], ["Sm", 0.4264, 0.2947, 0.6633], ["O", 0.8267, 0.7163, 0.8], ["O", 0.3514, 0.2792, 0.7461], ["O", 0.5212, 0.3504, 0.7929], ["O", 0.5495, 0.027, 0.627], ["O", 0.3982, 0.0975, 0.6877], ["O", 0.5998, 0.8142, 0.9009], ["O", 0.3722, 0.0179, 0.7431], ["O", 0.2051, 0.9235, 0.8458], ["O", 0.7158, 0.8281, 0.6851], ["O", 0.6586, 0.4231, 0.6785], ["O", 0.8486, 0.2241, 0.7771], ["Ta", 0.3577, 0.6153, 0.8263], ["O", 0.7779, 0.1965, 0.9088], ["Sm", 0.3818, 0.8586, 0.7732], ["Sm", 0.0312, 0.8445, 0.88], ["O", 0.6126, 0.2773, 0.7393], ["O", 0.2709, 0.6483, 0.728], ["O", 0.9712, 0.494, 0.9636], ["O", 0.3416, 0.6662, 0.9608], ["O", 0.5731, 0.5404, 0.9658], ["Sm", 0.2517, 0.5166, 0.65], ["Sm", 0.2129, 0.4067, 0.718], ["Sm", 0.0493, 0.1618, 0.844], ["O", 0.1552, 0.8175, 0.9614], ["O", 0.0703, 0.3947, 0.6831], ["O", 0.4758, 0.9976, 0.9044], ["O", 0.3559, 0.1376, 0.63], ["O", 0.5201, 0.0957, 0.791], ["O", 0.7691, 0.1587, 0.6877], ["Sm", 0.5033, 0.737, 0.7129], ["O", 0.5665, 0.341, 0.8519], ["Ta", 0.8397, 0.3474, 0.9357], ["O", 0.6676, 0.6698, 0.7363], ["Sm", 0.3917, 0.1326, 0.829], ["Sm", 0.0337, 0.1612, 0.6647], ["Sm", 0.9823, 0.8106, 0.6539], ["O", 0.1783, 0.4547, 0.8192], ["O", 0.8268, 0.1871, 0.9604], ["O", 0.377, 0.79, 0.8197], ["O", 0.8034, 0.6688, 0.8673]]}, "definitions": "The barrier for holes is the channel's valence edge less the insulator's, and that for electrons is the insulator's conduction edge less the channel's. By our own rule, the glass's valence edge passes over one filled level for every 20 anions, which in oxides usually puts it 0.2 to 0.7 eV under the highest, and with nitrogen can put it further. Its conduction edge passes over up to as many empty levels that are spread over fewer than ten atoms.", "run_times": ["r²SCAN and HSE06 on the channel's crystal in our DFT code (4 atoms): 11 s on 16 vCPUs (Intel Xeon).", "melt, quench and vibrations of the glass with PET-MAD, 6 runs (99 atoms): 918 to 1,088 s each on 4 vCPUs (Intel Xeon).", "r²SCAN relaxation of the glass in our DFT code, 6 runs (99 atoms): 231 to 822 s each on 16 vCPUs (AMD EPYC, Intel Xeon).", "levels of the glass in our DFT code, once with HSE06 and twice with dielectric-dependent PBE0, 6 runs (99 atoms): 225 to 542 s each on 16 vCPUs (AMD EPYC, Intel Xeon).", "melt and quench of the insulator on the channel with PET-MAD, 10 runs (281 atoms): 718 to 1,325 s each on 16 vCPUs (AMD EPYC, Intel Xeon).", "r²SCAN relaxation of the stack in our DFT code, 10 runs (371 atoms): 453 to 1,570 s each on 16 vCPUs (AMD EPYC, Intel Xeon)."]}